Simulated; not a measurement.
{"formula": "LiP4N7", "space_group": "Pmn2_1", "property": "effective masses", "method": {"name": "r²SCAN without spin–orbit coupling or phonons, as the bare bands' conductivity masses, averaged over each edge's carriers at 300 K", "program": "The DFT code and BoltzTraP2 26.3.1", "known_error": "We have no test on bands as narrow as its holes', whose masses depend strongly on the functional, and whose real carriers often hop as small polarons, while in our tests the electrons' masses of 12 semiconductors were 8% off HSE06's."}, "notes": ["A carrier's mass is the harmonic mean over directions.", "The distance to the next band is the least at one k-point, among the states within 0.1 eV of the edge.", "Coordinates of k are in the reciprocal axes of the conventional cell.", "The remaining notes are on the crystal's structure and ground state.", "The gap in r²SCAN is typically 20 to 30% too narrow, by our tests."], "caution": "The crystal's structure or ground state is in some doubt; see the notes after the results.", "structure": {"cell": {"a": 12.015, "b": 4.908, "c": 4.646}, "sites": [["Li", "2a", 0, 0.1631, 0], ["P", "4b", 0.1185, 0.6672, 0.2453], ["P", "4b", 0.2497, 0.8228, 0.7168], ["N", "2a", 0, 0.7664, 0.1336], ["N", "4b", 0.1371, 0.7338, 0.5767], ["N", "4b", 0.1401, 0.3528, 0.1636], ["N", "4b", 0.2175, 0.8682, 0.0733]], "relaxed_in": "r²SCAN", "starting_structure": "a calculated one from the Alexandria database"}, "values": {"electron_mass_mₑ": 1.5, "electron_masses_by_direction_mₑ": {"along c": 0.65, "along a": 3.4, "along b": 4.3}, "electron_density_of_states_mass_mₑ": 5.9, "effective_density_of_conduction_states_at_300_K_per_cm3": 3.6e+20, "conduction_bottom_at": "near k = (0.5, 0.17, 0.38)", "distance_to_the_next_conduction_band_eV": 0.0, "hole_mass_mₑ": 3.7, "hole_masses_by_direction_mₑ": {"along c": 1.7, "along b": 8.3, "along a": 11}, "hole_density_of_states_mass_mₑ": 7.2, "effective_density_of_valence_states_at_300_K_per_cm3": 4.8e+20, "valence_top_at": "zone-boundary point k = (0.5, 0.5, 0.5)", "distance_to_the_next_valence_band_eV": 0.0}, "ground_state": {"method": "r²SCAN", "program": "dft", "energy_above_hull_meV_per_atom": 17, "magnetic_order": "none"}, "notes_on_the_results": {"notes": ["Two bands meet at the valence top, to within 5 meV.", "The remaining notes are on the crystal's structure and ground state.", "The crystal lies 17 meV per atom above another structure of this formula, one built by analogy with a form of NaP₄N₇, in space group C2/c."]}, "run_times": {"this_property": ["r²SCAN single point with band energies, 6 runs (24 atoms, 32 k-points): from 17 s (bands at 48 k-points) to 41 s (bands at 320 k-points) on 16 vCPUs (Intel Xeon), summing to 3.1 min.", "r²SCAN single point with band energies (24 atoms, 32 k-points, bands at 2 k-points): 20 s on 4 vCPUs (Intel Xeon).", "BoltzTraP2, band interpolation and Boltzmann transport (24 atoms, 8 bands, 787 irreducible k-points): 20 s on 4 vCPUs (AMD EPYC).", "Together these used 53 vCPU-minutes."]}}